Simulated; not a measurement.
{"formula": "Co8N", "space_group": "Fm-3m", "property": "magnetic ground state among collinear orders", "method": {"name": "r²SCAN", "program": "dft", "known_error": "On metals of V to Ni other than oxides and halides in our tests, it told rightly whether a magnet has a net moment or is an antiferromagnet in 82 of 96, made strong magnets' net moments 14% too large on average, and gave moments to 13 of 22 that have no magnetic order. Its competing phases and elements may have used any of our builds. Put on one zero, their energies agreed within 0.13 meV per atom in nine of ten, but about one magnetic run in fifty ended in another state."}, "notes": ["The moments are spins alone, and a site's is that within a sphere whose radius is about 0.4 of its atom's shortest bond.", "A label such as Co1 counts that element's sites, in the structure's order.", "Moments that are too large can reverse the polarisation's sign, as they do in iron.", "In our tests r²SCAN made most magnetic metals' net moments too large, a few by over half. A weak moment can be several times too large, and even a large one may not be real.", "r²SCAN puts the magnetic metals Cr, Fe and Co too low in energy beside many of their compounds, so this crystal's energy above the hull may be too high."], "caution": "Some of these results are doubtful; see the notes after them.", "values": {"magnetic_order": "ferromagnetic", "kind_of_order_is_decided_in_this_method": true, "net_moment_μB_per_formula_unit": 13.44, "magnetisation_T": 1.7, "site_moments_μB": {"Co1": 2.12, "Co2": 1.62}, "spin_polarisation_at_fermi_level_percent": -68, "list_of_orders": [{"order": "parallel spins", "energy_meV_per_magnetic_atom": 0}, {"order": "spins opposed in none of the Co2–Co2 pairs at 2.42 Å, 1/4 of the Co1–Co2 pairs at 2.54 Å, half of the Co2–Co2 pairs at 2.65 Å and all at 3.75 Å", "energy_meV_per_magnetic_atom": 86}, {"order": "spins opposed in none of the Co2–Co2 pairs at 2.42 Å, half of the Co1–Co2 pairs at 2.54 Å, none of the Co2–Co2 pairs at 2.65 Å and none at 3.75 Å", "energy_meV_per_magnetic_atom": 128}]}, "structure": {"cell": {"a": 7.171}, "sites": [["Co", "8c", 0.25, 0.25, 0.25], ["Co", "24e", 0.2617, 0, 0], ["N", "4a", 0, 0, 0]], "relaxed_in": "r²SCAN", "starting_structure": "a calculated one from the Open Quantum Materials Database"}, "ground_state": {"method": "r²SCAN", "program": "dft", "energy_above_hull_meV_per_atom": 86}, "notes_on_the_results": {"notes": ["By their coarse meshes of k-points, the list's energies can be several meV off.", "The polarisation is averaged over about 0.1 eV, and is negative since it favours the minority spin.", "The pairs that N bridges at over 140° are Co–N–Co at 3.75 Å (180°).", "This is the lowest state found from 13 collinear starts. The list's distances and energies, per Co, are from rougher runs with fewer k-points, on the structure relaxed from parallel spins. With the two compared states relaxed and with the full k-points, the best other state lies 63 meV per Co higher. The best other state turns over less often than the simplest orders do, as with two layers up and two down, or unevenly, as with one spin in four. Against parallel spins, the lowest of the simplest lies at +204 meV per Co in the rougher runs. The list leaves out further states, from +148 up.", "The best other state, which lay at +86 meV per Co in the rougher runs, has relaxed into a structure that differs from the ground state's by a strain of up to 2.4% and shifts of up to 0.10 Å. A start with parallel spins that is relaxed from there reaches no clearly lower form."]}}